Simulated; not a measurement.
{"formula": "Ag3Cd2Cl8", "space_group": "C2/m", "property": "orbital make-up of the electronic states", "method": {"name": "r²SCAN+rVV10, with Löwdin's projections of the states", "program": "our DFT code", "known_error": "In our tests on 61 crystals, our DFT code and VASP agreed within 0.05 eV on a centre and 1 point on a share nine times in ten, but another choice of orbitals often changes a share by 10 to 60% of itself, and typically moves a centre by 0.1 eV, or by 0.3 for an early metal's d and 0.7 for a metal's p."}, "notes": ["Our DFT code projects the states on free atoms' orbitals, made orthogonal by Löwdin's method, and our own script averages over energy, so counts and shares are approximate.", "A shell's centre is the mean energy of the middle 80% of its filled states, over all its element's atoms, and its marks are the means around their 10% and 90% points. Its count includes its share of the bonds, so a formally empty shell has one too.", "In our tests against measurement (in arXiv:1505.05245 and arXiv:2007.11150), r²SCAN put the d states of Zn and Cd 1.6 to 3.2 eV too high.", "Energies are from the valence-band top, and states are counted down to −12 eV, or −17 for Cd 4d and Cl 3p. A shell may have gaps between its marks, so its centre is a mean and needn't be a level. Weight in a distant band can pull a mark far out, and the centre too.", "The shares of the highest filled and the lowest empty state are means over any states that are degenerate with them. Those within 0.3 eV can differ, since a flatter band nearby can outweigh that state.", "The rest of the states lies in shells that aren't named, such as most elements' outer s, or in no orbital, as between the atoms. Most metals' empty p shells aren't projected on, so their neighbours' counts and shares take in part of that weight.", "The remaining notes are on the crystal's structure and ground state.", "r²SCAN+rVV10 can choose the wrong magnetic order, or give one to a crystal that really has none."], "caution": "The crystal's structure or ground state is in some doubt; see the notes after the results.", "structure": {"cell": {"a": 12.581, "b": 7.576, "c": 6.553, "beta": 93.69}, "sites": [["Ag", "2a", 0, 0, 0], ["Ag", "4h", 0, 0.2383, 0.5], ["Cd", "4i", 0.2702, 0, 0.0173], ["Cl", "4i", 0.1206, 0, 0.6673], ["Cl", "4i", 0.395, 0, 0.3434], ["Cl", "8j", 0.1427, 0.2408, 0.1643]], "relaxed_in": "r²SCAN+rVV10", "starting_structure": "a calculated one from the Alexandria database"}, "values": {"filled_shells": {"Ag 4d": {"electrons_per_atom": 9.8, "centre_eV": -2.32, "lower_mark_eV": -4.0, "upper_mark_eV": -0.6}, "Cd 4d": {"electrons_per_atom": 10.0, "centre_eV": -7.57, "lower_mark_eV": -7.8, "upper_mark_eV": -7.0}, "Cl 3p": {"electrons_per_atom": 5.6, "centre_eV": -2.65, "lower_mark_eV": -4.5, "upper_mark_eV": -0.8}}, "shares_within_0.3_eV_of_the_valence_band_top_percent": {"Cl 3p": 52, "Ag 4d": 46, "Cd 4d": 1, "the rest": 2}, "shares_within_0.3_eV_of_the_conduction_band_bottom_percent": {"Cl 3p": 57, "Ag 4d": 41, "the rest": 1}, "shares_of_the_highest_filled_state_percent": {"Cl 3p": 54, "Ag 4d": 43, "Cd 4d": 1, "the rest": 2}, "shares_of_the_lowest_empty_state_percent": {"Cl 3p": 56, "Ag 4d": 42, "the rest": 2}}, "ground_state": {"method": "r²SCAN+rVV10", "program": "our DFT code", "energy_above_hull_meV_per_atom": 47, "magnetic_order": "antiferromagnetic"}, "notes_on_the_results": {"notes": ["The remaining notes are on the crystal's structure and ground state.", "In r²SCAN+rVV10, a gap as narrow as this crystal's is often half the real one, or less."]}, "run_times": {"this_property": ["Our DFT code, r²SCAN+rVV10 single point with density of states (26 atoms, 60 k-points, 324-point k-mesh for the density of states, spin-polarised): 5.5 min on 16 vCPUs (Intel Xeon)."]}}